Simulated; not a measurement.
{"material": "amorphous SiO₂/largely crystalline HfO₂ with an oxide layer of 50% P and 50% Yb, at 3.6×10¹⁴ cations/cm²", "family": "thinner and thicker dipole layers between amorphous silica and largely crystalline hafnia", "design": {"dopant": "P", "codopant": "Yb", "share": 50, "cations": 4}, "added_cations_1e14_per_cm2": {"P": 1.81, "Yb": 1.81}, "method": "Learned potentials made this structure. NEP89 quenched the two films, and PET-MAD relaxed them, and then, with every mass set to 25 u, melted the middle of the stack at 5000 K, held it at 3200 K for 4.5 ps, cooled it to 1400 K in 9 ps and then to 100 K, and relaxed it. r²SCAN in VASP at 420 eV (PAW, Γ point, dipole correction) then relaxed it for up to 12 steps, towards 0.12 eV/Å. Atoms tagged 0 stayed where the potentials put them, and those tagged 2 moved as one body. A threshold shift is the vacuum step of a blank, which is the same stack with a layer of HfO₂, less this stack's. The learned potential is poor for open 4f shells, so it melted Lu in place of Yb, and only the DFT relaxation tells the two apart. There Yb is trivalent, with its 4f electrons held in the core, so their levels are left out of the gap. In trials with P alone, at eight cations a cell, no chain of bonds joined the silica to the hafnia in 3 of 16 cells. The shift of such a cell is that of two separate faces with the oxide between them, and not of a bonded gate stack. Our DFT code has no PAW file of Eu, Gd or Yb with 4f in the core, so VASP calculated these cells. The undoped ones are our DFT code's. The blank's layer has as many cations as this one. What HSE06 adds to the blank is taken from a blank with eight. No cell was tested for whether bonds still join the silica to the hafnia.", "check_against_measurements": "At this dose the method failed its check. With La, Al and Y, mean shifts from the blank were 0.165 V off, where predicting no shift gives 0.166, though the three came out in the measured order. From the stack with no layer, which wasn't the check's zero, they were 0.05 V off. The measured values were interpolated or scaled from other doses, and the other elements and quantities are unchecked at this one. No measured shift was compared for P. No measured shift was compared for Yb.", "limits": "There is no silicon channel, gate metal or fixed charge, and the layer was put at the interface by hand. The potentials have no explicit long-range electrostatics. PET-MAD's energies favour large dipoles more than r²SCAN's do, so it probably exaggerates differences between layers. The slab's free faces can set its gap. The melt's height is fixed by an assumed volume for each oxide, which the added thickness mostly repeats.", "note": "This is one small glass. Its step scatters from glass to glass by 0.6 to 1.2 V, depending on the layer, so only the mean of many is a prediction. A state's shares are of its weight inside VASP's PAW spheres, and another division would give other shares.", "zero_of_the_shifts": "The blank only adds HfO₂ to HfO₂, which should shift nothing, yet its vacuum step lies 0.21 ± 0.05 V from that of the stack with no layer, for an unknown cause. So the zero of these shifts is unsure by about that much, and those from the blank were mostly more negative than the measured ones. This layer's mean shift is negative from the blank and positive from the stack with no layer, so the calculation doesn't show which way it moves a threshold.", "threshold_shift_of_all_cells_V": {"mean": -0.205, "standard_error": 0.078, "cells": 126, "mean_from_the_stack_with_no_layer": 0.014}, "r2SCAN": {"vacuum_step_hafnia_less_silica_eV": -2.344, "slab_gap_eV": 3.247, "highest_filled_state_shares": {"O": 0.95, "Si": 0.0, "Hf": 0.03, "Yb": 0.01, "P": 0.01}, "lowest_empty_state_shares": {"O": 0.14, "Si": 0.0, "Hf": 0.86, "Yb": 0.0, "P": 0.0}, "threshold_shift_V": 0.833, "largest_force_left_eV_per_angstrom": 0.137, "dopants": {"P": {"effective_coordination_number": 3.91, "oxygen_bond_angstrom": 1.544, "share_of_its_oxygens_on_Si": 0.0, "share_of_its_oxygens_on_Hf": 0.88}, "Yb": {"effective_coordination_number": 4.83, "oxygen_bond_angstrom": 2.166, "share_of_its_oxygens_on_Si": 0.5, "share_of_its_oxygens_on_Hf": 0.6}}, "Si_O_Si_bridges": 46, "oxygens_on_one_Si": 4, "O_O_bonds": 0}, "structure_from_the_learned_potentials": {"cell_angstrom": [10.5, 10.5, 28.0], "elements": "O O O O O O Si O Si Si Si O O O O O Si Si Si O O O O O O Si Si Si O O O Si O O O O Si O O O O Si O O O O Si Si O O Si Si O O Si O O O O O Si Si Si Si O O O Si O O O Si O O Hf O O Hf O Hf O O O Hf O Hf O O O O Hf O Hf Hf Hf Hf O O O O O O Hf O O O Hf O Hf O O O O Hf O O Hf Hf O O O Hf O O Hf O Hf O O O Hf Hf O O O Hf Hf O O O O Hf O O O O Yb O O O Yb P O P O O", "tags": "101110011011010001010010011000100001011110010000100011110011111001010101211122122221221112212111211211222111121122221212211221122111221221112221111111111111", "positions_angstrom": [[7.909, 2.567, 9.781], [5.072, 6.774, 6.354], [5.707, 6.001, 9.754], [9.149, 3.651, 11.87], [1.448, 8.093, 11.692], [7.881, 7.636, 6.016], [1.552, 8.604, 6.359], [5.335, 8.57, 10.358], [4.218, 5.413, 9.664], [4.148, 9.952, 6.191], [8.224, 10.284, 11.418], [4.629, 4.756, 12.713], [2.979, 3.093, 6.261], [3.899, 2.151, 12.243], [3.766, 5.393, 8.083], [9.77, 1.144, 8.448], [4.413, 2.364, 6.492], [5.424, 8.927, 11.919], [8.202, 1.289, 8.852], [4.269, 3.903, 10.288], [1.189, 4.68, 7.842], [5.832, 3.13, 6.184], [1.836, 0.201, 11.996], [2.469, 7.542, 7.223], [9.342, 5.638, 5.295], [1.752, 6.643, 10.966], [3.404, 0.659, 11.754], [9.357, 4.074, 5.742], [6.7, 7.83, 8.208], [0.802, 9.751, 7.222], [1.14, 6.784, 9.49], [0.252, 5.694, 8.704], [4.373, 0.968, 5.644], [9.897, 6.681, 7.703], [2.63, 5.498, 5.76], [7.65, 7.43, 10.767], [3.447, 0.871, 8.645], [8.198, 1.263, 12.068], [0.726, 9.836, 9.78], [6.401, 3.145, 11.814], [9.323, 6.104, 12.522], [7.42, 2.819, 6.464], [1.883, 1.278, 8.462], [4.9, 4.691, 16.493], [0.444, 3.66, 5.654], [4.423, 2.023, 8.081], [1.805, 4.212, 6.386], [0.62, 0.262, 8.462], [6.395, 1.766, 19.102], [3.784, 10.035, 7.784], [9.432, 7.019, 6.163], [6.34, 7.835, 6.63], [4.36, 10.014, 12.434], [9.806, 5.036, 9.85], [6.433, 7.458, 9.756], [3.319, 6.335, 10.686], [8.34, 2.939, 5.056], [7.462, 1.465, 7.397], [1.071, 5.34, 11.689], [3.744, 0.601, 10.187], [4.803, 3.456, 11.762], [9.938, 5.047, 11.504], [4.964, 6.074, 13.606], [3.541, 6.37, 6.808], [8.438, 3.956, 7.14], [7.9, 10.467, 9.815], [2.795, 9.296, 5.486], [7.916, 2.725, 11.405], [5.598, 9.187, 6.066], [6.992, 9.486, 12.231], [0.24, 7.899, 5.619], [0.801, 9.561, 11.36], [7.823, 3.17, 20.926], [8.022, 10.306, 17.501], [1.472, 6.709, 18.945], [8.604, 8.534, 14.478], [7.822, 10.171, 20.926], [3.984, 1.416, 21.423], [8.938, 1.542, 15.24], [1.319, 6.665, 22.518], [7.866, 1.418, 22.883], [10.351, 6.667, 21.124], [10.35, 3.167, 21.126], [6.9, 10.25, 19.083], [2.613, 4.916, 22.894], [1.319, 3.165, 22.519], [6.561, 5.713, 18.18], [5.099, 7.971, 16.72], [9.078, 8.652, 19.344], [7.866, 4.918, 22.881], [6.573, 3.165, 22.513], [1.315, 8.907, 18.676], [9.236, 4.916, 21.411], [1.843, 2.895, 18.892], [4.911, 3.34, 18.132], [6.953, 5.075, 16.15], [0.173, 1.416, 22.939], [1.219, 4.752, 19.131], [6.536, 8.159, 19.007], [5.426, 1.415, 22.944], [8.163, 6.65, 16.584], [10.077, 9.515, 16.409], [1.319, 10.165, 22.519], [0.172, 4.917, 22.94], [2.572, 6.669, 20.937], [2.959, 6.473, 17.63], [8.135, 2.953, 18.764], [8.818, 4.851, 19.309], [2.771, 5.242, 16.036], [10.349, 10.165, 21.128], [9.697, 9.644, 11.815], [3.637, 1.672, 19.19], [5.097, 10.166, 21.131], [6.573, 6.664, 22.512], [2.614, 1.419, 22.895], [5.426, 8.414, 22.944], [10.144, 10.096, 18.329], [9.236, 1.416, 21.411], [1.231, 0.966, 18.467], [2.571, 3.17, 20.936], [7.824, 6.669, 20.926], [4.953, 6.876, 18.475], [1.114, 6.056, 15.579], [2.614, 8.418, 22.893], [3.985, 8.415, 21.421], [3.798, 8.39, 19.35], [8.257, 6.77, 18.676], [5.426, 4.915, 22.944], [7.865, 8.417, 22.88], [9.602, 2.79, 17.332], [2.932, 10.166, 18.603], [8.271, 10.184, 15.542], [0.172, 8.414, 22.941], [5.097, 3.165, 21.131], [3.717, 6.225, 14.577], [6.573, 10.164, 22.513], [9.237, 8.415, 21.41], [3.431, 9.861, 16.511], [0.477, 3.136, 15.265], [9.106, 1.222, 19.352], [5.098, 6.665, 21.129], [3.984, 4.915, 21.422], [2.571, 10.172, 20.937], [2.929, 3.402, 17.325], [6.453, 5.874, 14.276], [5.358, 7.515, 12.789], [7.775, 7.301, 12.919], [4.35, 4.855, 19.306], [8.566, 4.037, 15.407], [5.152, 10.21, 17.993], [10.041, 7.351, 15.86], [4.943, 9.499, 16.587], [10.264, 6.853, 17.99], [9.6, 2.911, 15.756], [6.003, 10.023, 15.609], [6.826, 3.32, 17.277]]}, "structure_after_r2SCAN": {"cell_angstrom": [10.5, 10.5, 28.0], "elements": "O O O O O O Si O Si Si Si O O O O O Si Si Si O O O O O O Si Si Si O O O Si O O O O Si O O O O Si O O O O Si Si O O Si Si O O Si O O O O O Si Si Si Si O O O Si O O O Si O O Hf O O Hf O Hf O O O Hf O Hf O O O O Hf O Hf Hf Hf Hf O O O O O O Hf O O O Hf O Hf O O O O Hf O O Hf Hf O O O Hf O O Hf O Hf O O O Hf Hf O O O Hf Hf O O O O Hf O O O O Yb O O O Yb P O P O O", "tags": "101110011011010001010010011000100001011110010000100011110011111001010101211122122221221112212111211211222111121122221212211221122111221221112221111111111111", "positions_angstrom": [[7.919, 2.57, 9.78], [5.072, 6.774, 6.354], [5.726, 6.003, 9.76], [9.159, 3.664, 11.874], [1.455, 8.085, 11.696], [7.881, 7.636, 6.016], [1.552, 8.604, 6.359], [5.385, 8.589, 10.333], [4.233, 5.42, 9.66], [4.148, 9.952, 6.191], [8.26, 10.299, 11.407], [4.683, 4.772, 12.724], [2.979, 3.093, 6.261], [3.919, 2.161, 12.254], [3.766, 5.393, 8.083], [9.77, 1.144, 8.448], [4.413, 2.364, 6.492], [5.471, 8.955, 11.889], [8.202, 1.289, 8.852], [4.275, 3.917, 10.299], [1.189, 4.68, 7.842], [5.832, 3.13, 6.184], [1.866, 0.19, 12.004], [2.469, 7.542, 7.223], [9.342, 5.638, 5.295], [1.771, 6.644, 10.954], [3.425, 0.671, 11.759], [9.357, 4.074, 5.742], [6.7, 7.83, 8.208], [0.802, 9.751, 7.222], [1.145, 6.783, 9.486], [0.252, 5.694, 8.704], [4.373, 0.968, 5.644], [9.897, 6.681, 7.703], [2.63, 5.498, 5.76], [7.699, 7.419, 10.736], [3.447, 0.871, 8.645], [8.235, 1.275, 12.059], [0.748, 9.838, 9.779], [6.414, 3.137, 11.805], [9.397, 6.12, 12.521], [7.42, 2.819, 6.464], [1.883, 1.278, 8.462], [5.074, 4.685, 16.388], [0.444, 3.66, 5.654], [4.423, 2.023, 8.081], [1.805, 4.212, 6.386], [0.62, 0.262, 8.462], [6.601, 1.814, 18.998], [3.784, 10.035, 7.784], [9.432, 7.019, 6.163], [6.34, 7.835, 6.63], [4.402, 10.028, 12.416], [9.821, 5.031, 9.857], [6.462, 7.453, 9.749], [3.341, 6.358, 10.67], [8.34, 2.939, 5.056], [7.462, 1.465, 7.397], [1.118, 5.32, 11.668], [3.754, 0.612, 10.188], [4.819, 3.464, 11.766], [9.981, 5.037, 11.507], [5.054, 6.115, 13.558], [3.541, 6.37, 6.808], [8.438, 3.956, 7.14], [7.905, 10.47, 9.812], [2.795, 9.296, 5.486], [7.933, 2.734, 11.403], [5.598, 9.187, 6.066], [7.035, 9.497, 12.214], [0.24, 7.899, 5.619], [0.83, 9.563, 11.355], [8.041, 3.24, 20.782], [8.187, 10.361, 17.425], [1.622, 6.751, 18.834], [8.731, 8.518, 14.417], [8.04, 10.241, 20.783], [4.202, 1.486, 21.279], [8.912, 1.502, 15.082], [1.537, 6.735, 22.374], [8.084, 1.488, 22.739], [10.569, 6.737, 20.98], [10.568, 3.237, 20.982], [7.043, 10.297, 18.975], [2.831, 4.986, 22.75], [1.537, 3.235, 22.375], [6.734, 5.839, 18.022], [5.284, 8.008, 16.653], [9.301, 8.695, 19.226], [8.084, 4.988, 22.737], [6.791, 3.235, 22.369], [1.507, 8.965, 18.564], [9.454, 4.986, 21.267], [2.04, 2.937, 18.789], [5.097, 3.365, 18.029], [7.097, 5.111, 16.024], [0.391, 1.486, 22.795], [1.41, 4.796, 19.012], [6.735, 8.231, 18.919], [5.644, 1.485, 22.8], [8.39, 6.615, 16.449], [10.21, 9.524, 16.325], [1.537, 10.235, 22.375], [0.39, 4.987, 22.796], [2.79, 6.739, 20.793], [3.164, 6.535, 17.59], [8.34, 3.004, 18.628], [8.998, 4.915, 19.172], [2.983, 5.295, 16.013], [10.567, 10.235, 20.984], [9.723, 9.648, 11.802], [3.836, 1.73, 19.072], [5.315, 10.236, 20.987], [6.791, 6.734, 22.368], [2.832, 1.489, 22.752], [5.644, 8.484, 22.8], [10.326, 10.149, 18.214], [9.454, 1.486, 21.267], [1.424, 1.02, 18.346], [2.789, 3.24, 20.792], [8.042, 6.739, 20.782], [5.144, 6.942, 18.413], [1.272, 5.973, 15.583], [2.832, 8.488, 22.749], [4.203, 8.485, 21.278], [4.012, 8.494, 19.24], [8.448, 6.82, 18.533], [5.644, 4.985, 22.8], [8.083, 8.487, 22.737], [9.662, 2.812, 17.093], [3.106, 10.216, 18.483], [8.379, 10.153, 15.463], [0.39, 8.484, 22.797], [5.315, 3.235, 20.987], [3.854, 6.329, 14.57], [6.791, 10.234, 22.369], [9.455, 8.485, 21.267], [3.596, 9.869, 16.398], [0.444, 3.048, 14.942], [9.35, 1.31, 19.227], [5.316, 6.735, 20.986], [4.202, 4.985, 21.279], [2.789, 10.242, 20.793], [3.101, 3.445, 17.23], [6.559, 5.924, 14.196], [5.42, 7.536, 12.736], [7.851, 7.334, 12.869], [4.574, 4.9, 19.188], [8.556, 3.984, 15.181], [5.324, 10.278, 17.86], [10.243, 7.358, 15.72], [5.104, 9.522, 16.485], [10.443, 6.913, 17.869], [9.606, 2.873, 15.513], [6.154, 10.03, 15.495], [6.995, 3.426, 17.232]]}, "run_times": ["melt and quench of 2 cells with the learned potential PET-MAD, 64 runs (156 atoms): 1,892 to 5,159 s each on 4 vCPUs (AMD EPYC, Intel Xeon).", "r²SCAN relaxation in VASP, 128 runs (156 atoms): 728 to 9,802 s each on 16 vCPUs (AMD EPYC, Intel Xeon).", "HSE06 single point in VASP, 4 runs (156 atoms): 1,035 to 1,265 s each on 16 vCPUs (AMD EPYC, Intel Xeon)."]}